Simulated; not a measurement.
{"formula": "Mo2Ni6Ir", "space_group": "Fmmm", "property": "Bader charges", "method": {"name": "r²SCAN, with Bader's analysis of the density", "program": "our DFT code", "known_error": "In our tests on over 100 crystals, our DFT code's and VASP's mean charges of an element differed by 0.01 e in the median, and by about 0.3 e at most, in perchlorates, where our DFT code's match a calculation with all the electrons."}, "notes": ["Sites are numbered by element in the order of the structure's list, and are given only where an element's atoms differ by 0.05 e or more.", "A Bader charge is not an oxidation state: in a salt it's usually smaller, and in an alloy it also counts how the atoms share the space.", "Our own script averages the atoms' charges, and gives any maximum of the density on a bond between two like atoms of a non-metal or metalloid to those atoms.", "Electrons between the atoms, as in an electride, count as an atom's unless the density has a maximum there.", "The values leave out spin–orbit coupling."], "values": {"mean_charges_e": {"Mo": 0.74, "Ni": -0.13, "Ir": -0.74}, "charges_of_unlike_sites_e": {"Ni1": -0.07, "Ni2": -0.15}, "mean_basin_volumes_Å3": {"Mo": 12.7, "Ni": 11.1, "Ir": 16.3}}, "structure": {"cell": {"a": 3.695, "b": 10.502, "c": 11.137}, "sites": [["Mo", "8i", 0, 0, 0.3363], ["Ni", "8h", 0, 0.3269, 0], ["Ni", "16m", 0, 0.1699, 0.1684], ["Ir", "4a", 0, 0, 0]], "relaxed_in": "r²SCAN", "starting_structure": "a calculated one from the Alexandria database"}, "ground_state": {"method": "r²SCAN", "program": "our DFT code", "energy_above_hull_meV_per_atom": 109, "magnetic_order": "none"}, "run_times": {"this_property": ["Our DFT code, r²SCAN single point with Bader charges (9 atoms, 900 k-points): 74 s on 4 vCPUs (Intel Xeon)."]}}